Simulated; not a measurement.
{"formula": "CaCo3O(PO4)3", "space_group": "P2_1/m", "property": "magnetic ground state among collinear orders", "method": {"name": "r²SCAN+U (U = 2.3 eV on Co)", "program": "dft", "known_error": "On oxides and halides with a U in our tests, it told rightly whether a magnet has a net moment or is an antiferromagnet in 158 of 184, missed measured ordered moments by 0.3 μB on average, and gave an order to 10 of 11 that really have none. Its competing phases and elements may have used any of our builds. Put on one zero, their energies agreed within 0.13 meV per atom in nine of ten, but about one magnetic run in fifty ended in another state."}, "notes": ["The moments are spins alone, and a site's is that within a sphere whose radius is about 0.4 of its atom's shortest bond.", "A label such as Co1 counts that element's sites, in the structure's order.", "In our tests on oxides, the gap in r²SCAN with a U missed measured ones by 0.5 eV on average, and was about as often too wide as too narrow."], "caution": "Some of these results are doubtful; see the notes after them.", "values": {"magnetic_order": "antiferromagnetic", "kind_of_order_is_decided_in_this_method": false, "net_moment_μB_per_formula_unit": 0.0, "site_moments_μB": {"Co1": [3.02, -3.02], "Co2": [2.91, -2.91], "Co3": [2.95, -2.95], "O1": [0.2, -0.2], "O3": [0.11, -0.11], "O4": [0.06, -0.06], "O6": [0.09, -0.09], "O7": [0.11, -0.11], "O8": [0.08, -0.08], "O9": [0.1, -0.1], "O10": [0.06, -0.06]}, "list_of_orders": [{"order": "the ground state's order (spins opposed in none of the Co1–Co1 pairs at 3.17 Å, all of the Co1–Co2 pairs at 3.42 Å, all of the Co2–Co3 pairs at 3.70 Å, none of the Co3–Co3 pairs at 4.42 Å and none of the Co2–Co3 pairs at 5.05 Å)", "energy_meV_per_magnetic_atom": -81}, {"order": "spins opposed in none of the Co1–Co1 pairs at 3.17 Å, all of the Co1–Co2 pairs at 3.42 Å, all of the Co2–Co3 pairs at 3.70 Å, all of the Co3–Co3 pairs at 4.42 Å and all of the Co2–Co3 pairs at 5.05 Å", "energy_meV_per_magnetic_atom": -79}, {"order": "spins opposed in none of the Co1–Co1 pairs at 3.17 Å, all of the Co1–Co2 pairs at 3.42 Å, all of the Co2–Co3 pairs at 3.70 Å, none of the Co3–Co3 pairs at 4.42 Å and all of the Co2–Co3 pairs at 5.05 Å", "energy_meV_per_magnetic_atom": -79}, {"order": "spins opposed in all of the Co1–Co1 pairs at 3.17 Å, half of the Co1–Co2 pairs at 3.42 Å, all of the Co2–Co3 pairs at 3.70 Å, none of the Co3–Co3 pairs at 4.42 Å and all of the Co2–Co3 pairs at 5.05 Å", "energy_meV_per_magnetic_atom": -50}, {"order": "parallel spins", "energy_meV_per_magnetic_atom": 0}]}, "structure": {"cell": {"a": 7.393, "b": 6.323, "c": 10.139, "beta": 100.32}, "sites": [["Ca", "2e", 0.3353, 0.25, 0.8028], ["Co", "2a", 0, 0, 0], ["Co", "2e", 0.3479, 0.25, 0.2039], ["Co", "2e", 0.7944, 0.25, 0.4345], ["P", "2e", 0.2204, 0.25, 0.4877], ["P", "2e", 0.6815, 0.25, 0.1119], ["P", "2e", 0.7398, 0.25, 0.7595], ["O", "2e", 0.0263, 0.25, 0.3976], ["O", "2e", 0.125, 0.25, 0.0953], ["O", "2e", 0.3614, 0.25, 0.3964], ["O", "2e", 0.4883, 0.25, 0.0291], ["O", "2e", 0.6383, 0.25, 0.2559], ["O", "2e", 0.7937, 0.25, 0.6221], ["O", "2e", 0.9221, 0.25, 0.8661], ["O", "4f", 0.2072, 0.5497, 0.9055], ["O", "4f", 0.2433, 0.06, 0.5841], ["O", "4f", 0.3786, 0.5614, 0.2141]], "relaxed_in": "r²SCAN+U (U = 2.3 eV on Co)", "starting_structure": "a calculated one from the Materials Project"}, "ground_state": {"method": "r²SCAN+U", "program": "dft", "energy_above_hull_meV_per_atom": 36}, "notes_on_the_results": {"notes": ["By their coarse meshes of k-points, the list's energies can be several meV off.", "Spins are parallel out to 3.16 Å, and opposed in all of the Co1–Co2 pairs at 3.39 Å and in all of the Co2–Co3 pairs at 3.69 Å. The spins form (102) layers 1.1 to 1.6 Å apart, three up and three down.", "This is the lowest state found from 36 collinear starts. The list's distances and energies, per Co, are from rougher runs with fewer k-points, on the structure relaxed from parallel spins. With the two compared states relaxed and with the full k-points, this state lies 86 meV per Co below parallel spins. The list leaves out further states, from −79 up.", "The electrons with a U may settle in several states, and this is the lowest that a search found in this cell."]}}